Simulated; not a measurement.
{"formula": "Zr2Zn2Ga", "space_group": "C2/m", "property": "relaxed structure and formation energy", "method": {"name": "r²SCAN", "program": "dft", "known_error": "On alloys and other crystals with few anions or none in our tests, it missed measured formation enthalpies by 0.05 eV per atom and volumes by 1.5% on average. Its competing phases and elements may have used any of our builds. Put on one zero, their energies agreed within 0.13 meV per atom in nine of ten, but about one magnetic run in fifty ended in another state."}, "notes": ["A learned potential took the relaxation's first steps, and DFT finished it. No distortion of lower symmetry was looked for, except any that an order of spins or orbitals brings, so the crystal may be unstable against one.", "The hull is built from a list of measured and predicted phases of these elements, in the same method. Most of those were relaxed by a learned potential and then loosely by DFT, which in a few left the potential's cell as it was.", "In our tests the cohesive energies of 22 transition metals missed by 0.4 eV per atom on average, and a compound carries its elements' errors in proportion.", "The states at the Fermi level are averaged over about 0.1 eV.", "A label such as Zr1 counts that element's sites, in the structure's order.", "The formation energy is relative to ω-Zr (lower in r²SCAN than its usual form), hcp Zn and α-Ga.", "Our list of phases has no other structure of this formula, so none was compared."], "structure": {"cell": {"a": 10.093, "b": 4.112, "c": 9.643, "beta": 116.59}, "sites": [["Zr", "4i", 0.005, 0, 0.3214], ["Zr", "4i", 0.1815, 0, 0.0923], ["Zn", "4i", 0.3624, 0, 0.4391], ["Zn", "4i", 0.4721, 0, 0.1136], ["Ga", "4i", 0.2774, 0, 0.6678]], "relaxed_in": "r²SCAN", "before_relaxation": {"source": "a calculated one from the Alexandria database", "space_group": "C2/m", "cell": {"a": 10.146, "b": 4.151, "c": 9.671, "beta": 116.23}, "sites": [["Zr", "4i", 0.0057, 0, 0.3218], ["Zr", "4i", 0.1808, 0, 0.0916], ["Zn", "4i", 0.3623, 0, 0.4383], ["Zn", "4i", 0.4703, 0, 0.1139], ["Ga", "4i", 0.2777, 0, 0.6692]]}}, "values": {"formation_energy_eV_per_atom": -0.438, "energy_above_hull_meV_per_atom": 77, "cohesive_energy_eV_per_atom": 3.87, "band_gap_eV": 0.0, "states_at_fermi_level_per_eV_per_atom": 0.42, "unenhanced_sommerfeld_coefficient_mJ_per_K2_per_mol_of_atoms": 0.98, "density_g_per_cm3": 7.11, "volume_Å3_per_atom": 17.89, "magnetic_order": "none", "dimensions_of_bonding": 3, "is_polar": false, "nearest_neighbours_Å": {"Zn–Ga": 2.45, "Zr–Zn": 2.78}, "neighbours": {"Zr1": "7 Zn at 2.78 to 3.26 Å, 4 Ga (1 at 2.90, 2 at 2.98 and 1 at 3.24 Å) and 5 Zr at 3.40 to 3.65 Å", "Zr2": "6 Zn at 2.80 to 3.02 Å, 2 Ga at 2.98 Å and 7 Zr at 3.28 to 3.65 Å", "Zn1": "3 Ga (2 at 2.45 and 1 at 2.70 Å), 1 Zn at 2.48 Å and 6 Zr (2 at 2.93, 3 at 3.01 and 1 at 3.26 Å)", "Zn2": "1 Ga at 2.46 Å, 1 Zn at 2.50 Å and 7 Zr at 2.78 to 3.02 Å", "Ga": "4 Zn (2 at 2.45, 1 at 2.46 and 1 at 2.70 Å) and 6 Zr (1 at 2.90, 4 at 2.98 and 1 at 3.24 Å)"}, "shortest_distances_of_other_pairs_Å": {"Ga–Ga": 3.66}, "lowest_mixture_of_other_formulas": [{"formula": "ZrZn2", "space_group": "Fd-3m", "share_of_atoms": 0.6, "formation_energy_eV_per_atom": -0.374, "structure_is_from": "the Materials Project"}, {"formula": "ZrGa", "space_group": "I4_1/amd", "share_of_atoms": 0.4, "formation_energy_eV_per_atom": -0.724, "structure_is_from": "the Materials Project"}], "energy_above_that_mixture_meV_per_atom": 77}, "notes_on_the_results": {"notes": ["No lower state came from starting with parallel or opposed spins."]}, "run_times": {"relaxation_and_ground_state": ["The learned potential PET-MAD, first guess at the structure, which DFT may not use (10 atoms): 15 s on 4 vCPUs (Intel Xeon).", "r²SCAN single point, 3 runs (10 atoms): from 9 s (200 k-points, light settings) to 17 s (64 k-points, spin-polarised) on 4 vCPUs (Intel Xeon), summing to 38 s.", "r²SCAN single point, 9 runs: from 10 s (10 atoms, 200 k-points, spin-polarised, light settings) to 38 s (20 atoms, 120 k-points, spin-polarised, light settings) on 16 vCPUs (Intel Xeon), summing to 2.9 min.", "r²SCAN relaxation (10 atoms, 240 k-points, 7 steps): 13 s on 16 vCPUs (Intel Xeon).", "r²SCAN single point with band energies (10 atoms, 288 k-points, bands at 346 k-points): 13 s on 16 vCPUs (AMD EPYC).", "Together these used 57 vCPU-minutes."]}}